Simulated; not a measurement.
{"fragment": "Al(CH3)2", "formula": "AlC2H6", "covered_by": "CH2CHCH2*, 3 in the cell, or 3.3 a nm²", "face": "CoAl(110)", "about": "Part of a network of reactions for the thermal atomic layer deposition of CoAl on itself. The slab was cut from the crystal at rev-vdW-DF2's lattice (a = 2.839 Å), and is 6.2 Å thick, with its lowest 50% of atoms held and Al and Co outermost. It's the face that NiAl and RhAl have lowest in rev-vdW-DF2, and its surface energy is 5% above that of CoAl's own lowest, (210), at the middle of the film's range of chemical potentials. In rev-vdW-DF2's tests of this slab with Cl, CO and an adatom, a finer k-mesh than the energies' moved an energy of adsorption by up to 0.02 eV (0.8%), a wider cell (where the site was the same) by 0.006 eV (0.3%), and more held layers by 0.04 eV (1.9%), where the percentages are of those energies' mean size. The clean slab has no moment in rev-vdW-DF2, but r²SCAN+rVV10 has a magnetic state that is 41 meV an atom lower, which isn't used.", "method": "Plane-wave PAW DFT in our DFT code. rev-vdW-DF2 made the structures and vibrations, from starts that learned potentials proposed, and r²SCAN+rVV10, optB88-vdW and RPBE are single points on those structures. optB88-vdW is close kin to rev-vdW-DF2, so their agreement shows little. RPBE has no dispersion, so it binds large fragments too weakly, to the slab and to each other. A star marks what is adsorbed. Energies are electronic, with no zero-point energy unless they say so. PET-MAD ran with D3 dispersion. The slab is Al32Co32, with its lowest 32 atoms held, in a cell of 0.91 nm² by 25 Å, with a dipole correction. Its k-mesh is 2×2 shifted for structures and 3×3 shifted for energies, which are extrapolated from a Gaussian smearing of 0.2 eV. Each energy had a search for lower electronic states. rev-vdW-DF2's also tested for a magnet, and the other methods have spin only where it found one. In a bond or a structure the slab's atoms are marked (s) and the layer's (l), and z is from the slab's highest atom under the layer alone. Atoms count as bonded within 1.22 times the sum of their covalent radii plus 0.1 Å, and hollows of different stacking aren't told apart. Wavenumbers are with the slab held still, so by the reduced mass the stretch of a bond to one of its atoms is too low, by up to about half where that atom is much the lighter. The layer is held still too, so the stretch of a heavy atom's bond to one of its light atoms can be several times too low. The layer's copies are spectators, and whatever the equation names is added to them. Every structure has that same count, which stay whole on the slab but are arranged anew, and its energy is taken against the layer alone, as its own search arranged it, which needn't be the lowest way. What is added can squeeze the spectators into the rest of a small cell, which can cost more than on a wide face at this coverage. Only a metal atom that is added, bare or in a complex, may bond to spectators, and not if one of its ligands is their like. Any other bond to one counts as another species, and so as another step. Whether such a layer would form, or last at a process's temperature, isn't tested here.", "the_layer_alone_in_rev-vdW-DF2": {"copies_by_their_bonds": {"C to 1 Co (×3)": 2, "C to 1 Al and 1 Co; C to 1 Co (×2)": 1}}, "known_errors": ["Against 9 binding energies of H, O and small molecules on Ru, Rh and Ir, derived from measurements, the mean absolute error was 0.33 eV (29% of the mean size) in rev-vdW-DF2, 0.49 (43%) in r²SCAN+rVV10, 0.33 (29%) in optB88-vdW and 0.29 (25%) in RPBE. In rev-vdW-DF2, all of them were too strong. RPBE's error is mostly that of NH₃ and two alkanes, which it binds too weakly or not at all. In rev-vdW-DF2, 7 differences between them of over 0.2 eV (0.61 on average) were 25% off, and 100% had the right sign. So rev-vdW-DF2 missed our pass mark (0.2 eV and 25%, with differences under 50% off and 85% right in sign). Trends between faces are barely tested. No measured case had a halogen, a precursor or a large ligand, or was on Mo or a compound.", "In all 26 whole reactions that were checked against tabulated enthalpies (of metal halides, carbonyls and RuO₄), all four methods put the way from the gaseous precursor to the film too far uphill, by a mean 1.6 to 1.9 eV a molecule (47% to 57% of the mean size). Their spread doesn't show this error, and how it's shared among the steps is unknown.", "That check is of clean faces. Among spectators only two values were checked, water's binding among O on Ru and CO's barrier to burning among O on Rh (with 0.44 of a layer, against the measured 0.5), and the mean absolute error was 0.18 eV (20% of the mean size) in rev-vdW-DF2, 0.33 (37%) in r²SCAN+rVV10, 0.18 (21%) in optB88-vdW and 0.27 (30%) in RPBE. These are too few for a pass.", "A lower arrangement may exist. A fragment that is no step's reactant has seldom had such a start.", "Of 161 random states and tops on covered faces, a search twice as long from another seed found one lower by over 0.1 eV for 29 (18%), by 1.12 eV at most, and only a higher one for 25. It found one for 1 of the 2 that had none.", "In 14 random cases with no spin in the narrower cells, VASP's r²SCAN+rVV10 gave the saddles' heights over their two ends within 0.008 eV of this program's on average (1.0% of their mean size), and 0.04 eV at worst."], "search": "The learned potential PET-MAD relaxed 72 starts, and then 32 changes to the lowest. Some were set aside, as it broke up (2 starts). Another learned potential relaxed the lowest again. DFT relaxed 5 of the proposed structures.", "reaction": "Al(solid) + 2 CH4(g) → Al(CH3)2* + H2(g)", "its_energy_eV": {"covered": {"rev-vdW-DF2": -0.03, "r²SCAN+rVV10": -0.09, "optB88-vdW": -0.21, "RPBE": 0.98, "range": "1.19 eV, 363% of their mean size (0.18 eV without RPBE)", "signs": "differ, but only by RPBE's"}, "clean": {"rev-vdW-DF2": -0.07, "r²SCAN+rVV10": -0.03, "optB88-vdW": -0.21, "RPBE": 0.56}}, "rise_from_the_clean_face_eV": {"rev-vdW-DF2": 0.04, "r²SCAN+rVV10": -0.05, "optB88-vdW": 0.0, "RPBE": 0.42, "range": "0.47 eV, 369% of their mean size (0.09 eV without RPBE)", "signs": "differ"}, "in_rev-vdW-DF2": {"bonded": "Al to 2 Al and 1 Co", "bonded_on_the_clean_face": "Al to 2 Al and 2 Co", "bonds_to_the_slab_Å": {"Al1–Co(s)": [2.37], "Al1–Al(s)": [3.06, 3.07]}, "own_bonds_Å": {"Al1–C2": 2.0, "C2–H3": 1.11, "C2–H4": 1.11, "C2–H5": 1.1, "Al1–C6": 2.0, "C6–H7": 1.1, "C6–H8": 1.1, "C6–H9": 1.1}, "bader_charge_e": 0.47, "bader_charges_e": {"Al1": 1.94, "C2": -0.67, "H3": -0.01, "H4": -0.01, "H5": -0.03, "C6": -0.69, "H7": -0.01, "H8": -0.02, "H9": -0.02}, "work_function_eV": {"the_layer_alone": 4.0, "with_it": 4.26}, "wavenumbers_cm-1": "60 73 105 143 156 181 196 253 265 523 545 570 599 605 689 1151 1160 1394 1398 1404 1408 2902 2924 2956 2988 3016 3038", "to_the_nearest_spectators_Å": ["H5–H(l) 1.96", "H5–H(l) 2.10", "H8–H(l) 2.18"], "structure_Å": "Al1 0.00 0.00 2.12; C2 0.15 -1.39 3.55; H3 1.05 -1.14 4.15; H4 -0.71 -1.21 4.22; H5 0.18 -2.46 3.33; C6 -0.07 1.64 3.26; H7 0.07 1.34 4.31; H8 -1.03 2.18 3.22; H9 0.71 2.37 3.02; Al(s) -1.30 1.67 -0.10; Al(s) 2.06 -0.68 -0.06; Co(s) -0.38 -0.57 -0.16; H(l) 0.20 -4.10 2.25; H(l) -1.68 -2.80 2.42; H(l) -2.90 1.48 2.36"}, "doubts": ["Some of these results are doubtful; see the notes after them."], "notes_on_the_results": {"doubts": ["In rev-vdW-DF2 3 of 5 starts of Al(CH3)2* on the clean face didn't stay as they were. The lowest of those became Al(CH3)* + CH3*, 0.47 eV below the given state, which may be short-lived."]}, "run_times": ["a search for a fragment's layers with the learned potential PET-MAD (128 atoms): 2,204 s on 16 vCPUs (AMD EPYC).", "anneals by molecular dynamics, and relaxations with a learned potential, and not DFT (88 atoms): 140 s on one shared H100.", "relaxations with a learned potential, and not DFT, 2 runs (88 to 97 atoms): 1 to 2 s each on one shared H100.", "rev-vdW-DF2 relaxation of a slab in our DFT code, 9 runs (88 to 97 atoms): 65 to 359 s each on 16 vCPUs (AMD EPYC, Intel Xeon).", "rev-vdW-DF2 single point on a slab in our DFT code, with a search for lower electronic states, 3 runs (88 to 97 atoms): 59 to 1,190 s each on 16 vCPUs (AMD EPYC, Intel Xeon).", "a search for a fragment's poses with the learned potential PET-MAD (73 atoms): 508 s on 16 vCPUs (AMD EPYC).", "a search for a fragment's poses among spectators with the learned potential PET-MAD (97 atoms): 584 s on 16 vCPUs (Intel Xeon).", "r²SCAN+rVV10 single point on a slab in our DFT code, with a search for lower electronic states, 2 runs (88 to 97 atoms): 133 to 223 s each on 16 vCPUs (AMD EPYC, Intel Xeon).", "optB88-vdW single point on a slab in our DFT code, with a search for lower electronic states, 2 runs (88 to 97 atoms): 56 to 162 s each on 16 vCPUs (AMD EPYC, Intel Xeon).", "RPBE single point on a slab in our DFT code, with a search for lower electronic states, 2 runs (88 to 97 atoms): 24 to 33 s each on 16 vCPUs (AMD EPYC).", "rev-vdW-DF2 force constants of an adsorbate by finite differences in our DFT code, 2 runs (97 atoms): 299 to 389 s each on 16 vCPUs (AMD EPYC, Intel Xeon)."]}